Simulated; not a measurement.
{"formula": "Ba2Pd8P", "space_group": "Amm2", "property": "relaxed structure and formation energy", "method": {"name": "r²SCAN", "program": "dft", "known_error": "On alloys and other crystals with few anions or none in our tests, it missed measured formation enthalpies by 0.05 eV per atom and volumes by 1.5% on average. Its competing phases and elements may have used any of our builds. Put on one zero, their energies agreed within 0.13 meV per atom in nine of ten, but about one magnetic run in fifty ended in another state."}, "notes": ["A learned potential took the relaxation's first steps, and DFT finished it. No distortion of lower symmetry was looked for, except any that an order of spins or orbitals brings, so the crystal may be unstable against one.", "The hull is built from a list of measured and predicted phases of these elements, in the same method. Most of those were relaxed by a learned potential and then loosely by DFT, which in a few left the potential's cell as it was.", "In our tests the cohesive energies of 22 transition metals missed by 0.4 eV per atom on average, and a compound carries its elements' errors in proportion.", "The states at the Fermi level are averaged over about 0.1 eV.", "A label such as Pd1 counts that element's sites, in the structure's order.", "The formation energy is relative to bcc Ba, fcc Pd (ferromagnetic in r²SCAN, unlike the real metal; the moments lower that metal by about 10 meV per Pd atom) and black P (measured enthalpies usually start from red P or else from white P, which lies higher).", "Our list of phases has no other structure of this formula, so none was compared."], "structure": {"cell": {"a": 4.355, "b": 18.167, "c": 5.412}, "sites": [["Ba", "4d", 0, 0.1205, 0], ["Pd", "2a", 0, 0, 0.4948], ["Pd", "2b", 0.5, 0, 0.8711], ["Pd", "4d", 0, 0.2057, 0.4972], ["Pd", "4e", 0.5, 0.1116, 0.5015], ["Pd", "4e", 0.5, 0.2495, 0.2463], ["P", "2b", 0.5, 0, 0.308]], "relaxed_in": "r²SCAN", "before_relaxation": {"source": "a guess, made by putting other elements into another crystal's structure, and relaxing or resizing it with learned potentials", "space_group": "Amm2", "cell": {"a": 4.355, "b": 18.061, "c": 5.417}, "sites": [["Ba", "4d", 0, 0.1198, 0], ["Pd", "2a", 0, 0, 0.495], ["Pd", "2b", 0.5, 0, 0.8638], ["Pd", "4d", 0, 0.2043, 0.4995], ["Pd", "4e", 0.5, 0.1128, 0.504], ["Pd", "4e", 0.5, 0.2497, 0.248], ["P", "2b", 0.5, 0, 0.3059]]}}, "values": {"formation_energy_eV_per_atom": -0.594, "energy_above_hull_meV_per_atom": 0, "cohesive_energy_eV_per_atom": 4.25, "band_gap_eV": 0.0, "states_at_fermi_level_per_eV_per_atom": 0.44, "unenhanced_sommerfeld_coefficient_mJ_per_K2_per_mol_of_atoms": 1.04, "density_g_per_cm3": 8.97, "volume_Å3_per_atom": 19.46, "magnetic_order": "none", "dimensions_of_bonding": 3, "is_polar": true, "nearest_neighbours_Å": {"Pd–P": 2.28, "Pd–Pd": 2.69, "Ba–Pd": 3.1}, "neighbours": {"Ba": "15 Pd at 3.10 to 3.50 Å and 2 P at 3.51 Å", "Pd1": "2 P at 2.40 Å (130° apart), 6 Pd at 2.98 Å and 4 Ba (2 at 3.46 and 2 at 3.50 Å)", "Pd2": "1 P at 2.36 Å, 4 Pd (2 at 2.85 and 2 at 2.98 Å) and 4 Ba at 3.17 Å [1 more P at 3.05 Å]", "Pd3": "8 Pd (4 at 2.69, 2 at 2.77 and 2 at 3.15 Å) and 3 Ba (1 at 3.10, 1 at 3.13 and 1 at 3.16 Å)", "Pd4": "1 P at 2.28 Å, 7 Pd at 2.77 to 2.98 Å and 4 Ba (2 at 3.47 and 2 at 3.48 Å)", "Pd5": "8 Pd at 2.69 to 2.86 Å and 4 Ba (2 at 3.47 and 2 at 3.49 Å) [icosahedron]", "P": "5 Pd (2 at 2.28, 1 at 2.36 and 2 at 2.40 Å) and 4 Ba at 3.51 Å"}, "lowest_mixture_of_other_formulas": [{"formula": "BaPd5", "space_group": "P6/mmm", "share_of_atoms": 0.545, "formation_energy_eV_per_atom": -0.363, "structure_is_from": "the Materials Project"}, {"formula": "BaPd3P", "space_group": "I4_1md", "share_of_atoms": 0.455, "formation_energy_eV_per_atom": -0.837, "structure_is_from": "OQMD"}], "energy_above_that_mixture_meV_per_atom": -15}, "notes_on_the_results": {"notes": ["The relaxed crystal is itself among the listed phases, one built by analogy with a form of Pr₂Pd₈P.", "No lower state came from starting with parallel or opposed spins."]}, "run_times": {"relaxation_and_ground_state": ["The learned potential PET-MAD, first guess at the structure, which DFT may not use (11 atoms): 11 s on 4 vCPUs (AMD EPYC).", "r²SCAN single point, 8 runs (11 atoms): from 15 s (48 k-points, spin-polarised) to 36 s (432 k-points) on 4 vCPUs (AMD EPYC), summing to 3.3 min.", "r²SCAN single point, 4 runs (spin-polarised, light settings): from 13 s (11 atoms, 168 k-points) to 34 s (22 atoms, 80 k-points) on 16 vCPUs (AMD EPYC), summing to 94 s.", "r²SCAN relaxation (11 atoms, 192 k-points, 5 steps): 17 s on 16 vCPUs (AMD EPYC).", "r²SCAN single point with band energies (11 atoms, 240 k-points, bands at 182 k-points): 22 s on 16 vCPUs (AMD EPYC).", "Together these used 49 vCPU-minutes."]}}